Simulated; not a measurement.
{"formula": "ScZnAl", "space_group": "P6_3/mmc", "property": "magnetic ground state among collinear orders", "method": {"name": "r²SCAN", "program": "dft", "known_error": "On metals with no moment on V to Ni or in an f shell in our tests, it told rightly whether a magnet has a net moment or is an antiferromagnet in 4 of 7, gave moments to 7 of 18 that have no magnetic order, and made weak magnets' moments several times too large. Its competing phases and elements may have used any of our builds. Put on one zero, their energies agreed within 0.13 meV per atom in nine of ten, but about one magnetic run in fifty ended in another state."}, "notes": ["The moments are spins alone, and a site's is that within a sphere whose radius is about 0.4 of its atom's shortest bond."], "caution": "Some of these results are doubtful; see the notes after them.", "structure": {"cell": {"a": 4.366, "c": 6.418}, "sites": [["Sc", "2a", 0, 0, 0], ["Zn", "2c", "1/3", "2/3", 0.25], ["Al", "2d", "1/3", "2/3", 0.75]], "relaxed_in": "r²SCAN", "starting_structure": "a calculated one from the Alexandria database"}, "values": {"magnetic_order": "ferromagnetic", "kind_of_order_is_decided_in_this_method": false, "net_moment_μB_per_formula_unit": 0.2, "magnetisation_T": 0.045, "site_moments_μB": {"Sc": 0.12}, "spin_polarisation_at_fermi_level_percent": -12, "list_of_orders": [{"order": "parallel spins", "energy_meV_per_magnetic_atom": 0}, {"order": "no moments", "energy_meV_per_magnetic_atom": 6.1}]}, "ground_state": {"method": "r²SCAN", "program": "dft", "energy_above_hull_meV_per_atom": 16}, "notes_on_the_results": {"notes": ["By their coarse meshes of k-points, the list's energies can be several meV off.", "The polarisation is averaged over about 0.1 eV, and is negative since it favours the minority spin.", "The crystal lies 16 meV per atom above another structure of this formula, one from our own calculations in space group P6_3mc.", "The magnetic order is undecided, since the lowest states are too close to rank with confidence. The values are for one of them. DFT often gives a metal weak moments that the real one lacks, so this one's may not be real.", "No state is clearly lower than this one, of those found from seven collinear starts. The list's distances and energies, per Sc, are from rougher runs with fewer k-points, on the structure relaxed from parallel spins. With the two compared states relaxed and with the full k-points, the best other state lies 0.9 meV per Sc higher. One rougher run, whose opposed spins are slight within the atomic spheres, ended 3.6 meV per Sc above parallel spins, and isn't counted among the other states."]}}